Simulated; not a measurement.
{"material": "amorphous Al₇₁Si₂₉ oxynitride with 18% N", "family": "silicate glasses and oxynitrides", "design": {"base": "Al", "second": "Si", "second_percent": 29, "third": null, "third_percent": 0, "fourth": null, "fourth_percent": 0, "nitrogen": 18}, "nominal_atomic_percent": {"Al": 28.3, "N": 10.83, "O": 49.32, "Si": 11.56}, "method": "The learned potential PET-MAD-S 1.6 cooled 6 melts of about 102 atoms (starting temperature 3700 to 4300 K) at 82 to 95 K/ps, with its pressure corrected to DFT's, to 45% of their starting temperature, and then to 300 K in a few ps. r²SCAN+rVV10 then relaxed each glass's atoms and volume at 0 K. Springs kept the hot anions from pairing. So fast a quench leaves more disorder than a real glass has, and the composition may really crystallise or unmix. VASP then calculated the cells in r²SCAN+rVV10 at one k-point, without spin. A cell counts as relaxed if no force is over 0.15 eV/Å. A learned potential proposes how the ions follow a strain or a field, and directions in which it slides are pinned. That can leave one cell's modulus a fifth too high. The moduli are Voigt's averages, an upper bound. Neighbours are counted within 1.32 times the cation's usual distance to its three nearest anions, and their means are over the cations. The mean bond length averages each kind of bond's median. The formation energy is from the elements' crystals and molecules, whose runs had their own cutoff and k-meshes, with no correction. The electrons' responses are plain r²SCAN's. The spectrum is of independent electrons on a finer mesh, with the empty bands raised by HSE06's shift. Tauc's line is fitted where α is 30,000 to 200,000 per cm, and no gap is given where it ends well below the cells' lowest transitions. The index is at 633 nm, from ε∞ in a finite field, with that spectrum's dispersion.", "check_against_measurements": {"summary": "Against measurements on dense films and bulk glasses of oxides and oxynitrides, this method's mean error, and its root-mean-square error in a change, were: density 1% low and 5% (45 cases); Young's modulus 18% low and 21% (29 cases); index 1% high and 3% (34 cases); dielectric constant κ 3% low and 37% (76 cases); Tauc gap 13% low and 23% (31 cases, and 1 with no value). Over amorphous materials of all sorts, they were 1% high and 2% for 50 bond lengths, and 1% high and 13% for 53 coordination numbers. No formation energy or thermal conductivity was compared.", "properties": {"density": {"bar": "met", "least_change_taken_as_resolved": "12%"}, "Young's modulus": {"bar": "missed, with an error in a change of 21% (23% among films), against a bar of 11% and 64% for predicting no change", "least_change_taken_as_resolved": "26%"}, "refractive index": {"bar": "missed, with an error in a change of 4.1% among films, against a bar of 3.5% and 19% for predicting no change", "least_change_taken_as_resolved": "7%"}, "dielectric constant κ": {"bar": "missed, with an error in a change of 37% (45% among films), against a bar of 15% and 90% for predicting no change", "least_change_taken_as_resolved": "57%"}, "Tauc gap": {"bar": "missed, with an error in a change of 23%, against a bar of 9% and 39% for predicting no change", "least_change_taken_as_resolved": "26%"}, "mean bond length": {"bar": "missed, with an error in a change of 2.7% among films, against a bar of 2% and 22% for predicting no change", "least_change_taken_as_resolved": "4%"}, "mean coordination number": {"bar": "missed, with an error in a change of 13% (15% among films), against a bar of 10% and 69% for predicting no change", "least_change_taken_as_resolved": "17%"}}}, "density_g_per_cm3": {"mean": 2.967, "standard_error": 0.034, "cells": 6}, "youngs_modulus_gpa": {"mean": 145.633, "standard_error": 5.23, "cells": 6}, "refractive_index": {"mean": 1.709, "standard_error": 0.009, "cells": 4}, "static_dielectric_constant": {"mean": 8.191, "standard_error": 0.408, "cells": 4}, "tauc_gap_ev": {"mean": 5.497, "standard_error": 0.077, "cells": 4}, "mean_coordination": {"mean": 4.376, "standard_error": 0.069, "cells": 6}, "mean_bond_length_angstrom": {"mean": 1.79, "standard_error": 0.007, "cells": 6}, "formation_energy_ev_per_atom": {"mean": -2.738, "standard_error": 0.004, "cells": 6}, "reuss_lower_bound_on_youngs_modulus_gpa": 130.305, "neighbours": {"Al": {"N": {"number": 0.897, "median_distance_angstrom": 1.887}, "O": {"number": 3.609, "median_distance_angstrom": 1.823}}, "N": {"Al": {"number": 2.364, "median_distance_angstrom": 1.887}, "Si": {"number": 1.167, "median_distance_angstrom": 1.716}}, "O": {"Al": {"number": 2.066, "median_distance_angstrom": 1.823}, "Si": {"number": 0.694, "median_distance_angstrom": 1.647}}, "Si": {"N": {"number": 1.085, "median_distance_angstrom": 1.716}, "O": {"number": 2.972, "median_distance_angstrom": 1.647}}}, "spectrum": {"note": "Near and below the gap it includes the defect states that so fast a quench leaves.", "photon_energy_ev": [4.5, 5.0, 5.5, 6.0, 6.5, 7.0, 7.5, 8.0, 8.5], "epsilon_2": [0.001, 0.016, 0.042, 0.113, 0.218, 0.423, 0.64, 0.933, 1.303]}, "notes_on_the_results": {"remarks": ["HSE06's highest filled and lowest empty levels at Γ, which may be a defect's, lie 4.29, 4.93, 4.21, 4.93 eV apart in the cells. It puts the six levels on each side of the gap 1.00 eV further apart, on average, than r²SCAN does.", "Tauc's line is fitted to the cells' mean r²SCAN spectrum of independent electrons, raised by that much, where α is 30,000 to 200,000 cm⁻¹. α first reaches 10,000 cm⁻¹ at 5.70 eV and 100,000 cm⁻¹ at 7.35 eV.", "The cells' own indices are 1.700, 1.732, 1.692, 1.711, and those cells' mean density is 2.999 g/cm³."]}, "run_times": ["melt and quench on the learned potential PET-MAD-S 1.6 (with VASP's single points, to correct its pressure), 6 runs (100 to 103 atoms): 12,759 to 13,403 s each on 4 vCPUs (AMD EPYC).", "r²SCAN+rVV10 relaxation in VASP, 6 runs (100 to 103 atoms): 306 to 726 s each on 16 vCPUs (AMD EPYC).", "r²SCAN response to a field in VASP, 4 runs (100 to 103 atoms): 903 to 1,217 s each on 16 vCPUs (AMD EPYC).", "r²SCAN+rVV10 force constants in VASP, 4 runs (100 to 103 atoms): 422 to 652 s each on 16 vCPUs (AMD EPYC).", "r²SCAN+rVV10 elastic constants in VASP, 6 runs (100 to 103 atoms): 808 to 1,447 s each on 16 vCPUs (AMD EPYC).", "HSE06 levels in VASP, 4 runs (100 to 103 atoms): 109 to 168 s each on 16 vCPUs (AMD EPYC).", "r²SCAN optical spectrum in VASP, 4 runs (100 to 103 atoms): 365 to 742 s each on 16 vCPUs (AMD EPYC)."]}